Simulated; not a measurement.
{"formula": "Sc3RuZn2", "space_group": "Cmmm", "property": "electric field gradients and quadrupole couplings", "method": {"name": "r²SCAN", "program": "dft", "known_error": "In our tests on 74 crystals, 83 quadrupole couplings of various elements lay typically 10% from the measured ones, and within 25% four times in five, though small ones can be far off."}, "notes": ["The gradients are for atoms at rest. Vzz is the tensor's principal value of largest size. A coupling is the size of eQVzz/h, for the isotope's tabulated quadrupole moment Q (Stone, IAEA, INDC(NDS)-0833, 2021). A site's number counts its element's sites in the structure's order."], "caution": "Some of these results are doubtful; see the notes after them.", "values": {"sites": {"Sc1": {"Vzz_1e21_V_per_m2": 2.84, "asymmetry": 0.81, "Vzz_axis": "along b", "isotope": "45Sc", "quadrupole_coupling_size_MHz": 15.1, "highest_NQR_line_MHz": 3.0}, "Sc2": {"Vzz_1e21_V_per_m2": 1.33, "asymmetry": 0.9, "Vzz_axis": "along a", "isotope": "45Sc", "quadrupole_coupling_size_MHz": 7.06, "highest_NQR_line_MHz": 1.38}, "Ru": {"Vzz_1e21_V_per_m2": 5.37, "asymmetry": 0.75, "isotope": "101Ru", "quadrupole_coupling_size_MHz": 59.7, "highest_NQR_line_MHz": 16.4}, "Zn": {"Vzz_1e21_V_per_m2": -0.41, "asymmetry": 0.63, "isotope": "67Zn", "quadrupole_coupling_size_MHz": 1.2, "highest_NQR_line_MHz": 0.336}}}, "structure": {"cell": {"a": 4.664, "b": 13.89, "c": 3.284}, "sites": [["Sc", "2a", 0, 0, 0], ["Sc", "4i", 0, 0.343, 0], ["Ru", "2c", 0.5, 0, 0.5], ["Zn", "4j", 0, 0.1685, 0.5]], "relaxed_in": "r²SCAN", "starting_structure": "a calculated one from the Alexandria database"}, "ground_state": {"method": "r²SCAN", "program": "dft", "energy_above_hull_meV_per_atom": 1, "magnetic_order": "none"}, "notes_on_the_results": {"notes": ["At Ru and Zn, a coarser mesh of k-points may change the gradient by up to a quarter, or by 0.04 × 10²¹ V/m² where it is small.", "Where the asymmetry is near 1, Vzz's sign and axis say little."]}, "run_times": {"this_property": ["r²SCAN single point with electric field gradients (6 atoms, 3,900 k-points): 21 s on 16 vCPUs (AMD EPYC).", "r²SCAN single point with electric field gradients (6 atoms, 1,800 k-points): 36 s on 4 vCPUs (AMD EPYC).", "Together these used 8.0 vCPU-minutes."]}}